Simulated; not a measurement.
{"material": "amorphous In₈Se₆₁S₃₁", "nominal_atomic_percent": {"In": 8.0, "S": 31.0, "Se": 61.0}, "how_its_cells_were_made": "A learned potential (a NEP) cooled 6 melts of about 100 atoms (starting temperature 1200 K) at 0.7 K/ps, under 0.3 GPa, and another, PET-MAD, annealed them. VASP, in r²SCAN+rVV10 without spin, then relaxed each glass's atoms and volume at 0 K. The melts were cooled under a load, which was chosen to bring six trial glasses near their measured densities. So fast a quench leaves more disorder than a real glass has, and the composition may really crystallise or unmix.", "cells": 6, "density": {"method": "The volume that VASP's r²SCAN+rVV10 gave after the learned potential's quench.", "known_error": "It was about 4% under the measured density in 32 chalcogenide glasses and films.", "g_per_cm3": 3.8}, "thermal_conductivity": {"method": "Calculated by the harmonic theory of Allen and Feldman, in r²SCAN+rVV10 without spin, by our plane-wave PAW DFT code. That relaxed each cell's atoms again at its volume, to 0.003 eV/Å, and found its force constants by perturbation theory, at 300 eV and Γ. They were interpolated to 4×4×4 wavevectors, with the long-ranged forces of the Born charges. Those forces are left out in cells 1, 2, 3, 5 and 6, where the filled and empty levels at that k-point, which may be a defect's, lie within 0.5 eV, and the levels there are smeared by 0.05 eV. A mode's diffusivity sums its couplings to the others by the heat flux, and we gave that sum's delta function a Gaussian's standard deviation of 0.39 to 0.42 meV, which is four spacings of the lower half of the modes. The modes have Bose–Einstein statistics, and the structure is frozen at every temperature. Anharmonicity, the long free paths of sound waves, any electrons' heat and a film's interfaces are left out.", "known_error": "It usually reads low, and it failed its check on changes. For about 35 chalcogenide glasses and films at room temperature, it gave a median of about 0.75 of the measured value, and 0.6 to 1.15 for eight in ten. Most bulk selenides read about 0.7, as did Ge₂Sb₂Te₅, the best-measured film, while one laboratory's films and two Te-rich glasses mostly read high. It followed the changes among bulk Ge–Ga–Se glasses, but among like tellurides it did worse than assuming none. Other temperatures are unchecked, and many such glasses soften or crystallise below 600 K.", "numerical_tests": "In tests on about ten chalcogenide cells, another k-point moved the value at 300 K by up to 4%, and the recommended 500 eV by about 1% at most. Leaving out the Born charges' forces lowered it by 2 to 6%. VASP's force constants, with our own sum, gave 7% more in one cell. Twice the atoms moved GeSe₂'s by −1 ± 3%.", "cautions": ["Some of these results are doubtful; see the notes after them."], "at_300_k_w_per_m_k": 0.131, "its_standard_error_over_the_cells": 0.003, "by_cell_at_300_k_w_per_m_k": {"1": 0.141, "2": 0.129, "3": 0.132, "4": 0.125, "5": 0.136, "6": 0.126}, "thermal_diffusivity_at_300_k_mm2_per_s": 0.0999, "by_temperature_w_per_m_k": {"100 K": 0.122, "150 K": 0.128, "200 K": 0.13, "250 K": 0.131, "300 K": 0.131, "400 K": 0.132, "500 K": 0.132, "600 K": 0.132}, "notes_on_the_results": {"cautions": ["In cell 1, some interpolated modes away from Γ are imaginary, and are left out."]}}, "minimum_thermal_conductivity": {"method": "Cahill and Pohl's formula, for comparison, with the speeds of sound from Voigt's averages of VASP's r²SCAN+rVV10 elastic constants. For those a learned potential proposed how the ions follow a strain.", "known_error": "It reads high. For about 35 chalcogenides, the value at 300 K was a median 1.3 times the measured one, and 1.1 to 2.1 for eight in ten. Such cells' Young's moduli average about 14% under the measured ones, so the speeds are probably a little low.", "longitudinal_and_transverse_speeds_km_per_s": [2.21, 1.2], "at_300_k_w_per_m_k": 0.27, "at_high_temperature_w_per_m_k": 0.27}, "thermodynamics": {"method": "Our harmonic sums over the same r²SCAN+rVV10 modes of our DFT code, at constant volume.", "known_error": "They weren't checked against measurements. They leave out anharmonicity, expansion, the glass transition and the configurational entropy.", "heat_capacity_j_per_g_k": {"100 K": 0.247, "150 K": 0.295, "200 K": 0.322, "250 K": 0.337, "300 K": 0.346, "400 K": 0.356, "500 K": 0.361, "600 K": 0.364}, "vibrational_entropy_at_300_k_j_per_k_and_mole_of_atoms": 40.9, "zero_point_energy_mev_per_atom": 29.4}, "vibrations": {"method": "Our sums over the same harmonic r²SCAN+rVV10 modes and Allen–Feldman diffusivities of our DFT code, with the cells pooled. A participation ratio is 1 where all atoms share a mode's energy equally.", "known_error": "They weren't checked against measurements. In four cells of various glasses, VASP's wavenumbers agreed within about 5 cm⁻¹ (root mean square). So small a cell describes the lowest band poorly, and overstates a localised mode's participation ratio.", "columns": ["per cent of the modes", "their mean diffusivity in mm²/s", "per cent of the conductivity at 300 K", "their mean participation ratio at Γ", "per cent of the infrared intensity at Γ, by the Born charges of cell 4"], "by_wavenumber_per_cm": {"0 to 50": [19.0, 0.262, 53.4, 0.42, 2.5], "50 to 100": [23.7, 0.137, 34.5, 0.4, 7.5], "100 to 150": [13.7, 0.053, 7.6, 0.23, 9.8], "150 to 200": [10.5, 0.023, 2.5, 0.11, 16.7], "200 to 250": [10.2, 0.011, 1.1, 0.08, 14.0], "250 to 300": [7.9, 0.007, 0.5, 0.05, 22.3], "300 to 350": [6.1, 0.004, 0.2, 0.03, 16.6], "350 to 400": [5.7, 0.003, 0.2, 0.03, 6.1], "400 to 450": [1.6, 0.001, 0.0, 0.02, 2.6], "450 to 500": [1.3, 0.0, 0.0, 0.02, 1.8], "500 to 550": [0.1, 0.0, 0.0, 0.02, 0.0], "550 to 600": [0.1, 0.0, 0.0, 0.02, 0.0]}}, "run_times": ["r²SCAN+rVV10 relaxation, perturbation theory and Allen–Feldman sums in our DFT code, 5 runs (100 atoms): 654 to 944 s each on 16 vCPUs (AMD EPYC).", "r²SCAN+rVV10 relaxation, perturbation theory with a field and Allen–Feldman sums in our DFT code (100 atoms): 984 s on 16 vCPUs (AMD EPYC)."]}